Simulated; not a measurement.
{"formula": "HoNiSb", "space_group": "F-43m", "property": "second-order optical susceptibility", "method": {"name": "r²SCAN perturbation theory to third order, for the electrons at low frequency with the ions held", "program": "Our DFT code, with our own scripts for the figures over directions", "known_error": "In our tests on CdTe, ZnGeP₂, GaAs and ZnO, whose gaps in r²SCAN are under 1.5 eV, the largest entries were 1.2, 1.2, 1.35 and 3.2 times those measured with infrared light (ZnO's by Zu et al., arXiv:2304.14532), and a smaller entry was far rougher."}, "notes": ["The response has local fields but no excitons, and keeps r²SCAN's own gap, which is about 0.4 eV on its k-mesh, though a mesh can miss the band edges.", "d is half of χ⁽²⁾, in Voigt's notation with x, y and z along a, b and c. Symmetry, and Kleinman's at low frequency, gives the entries that aren't listed, and all change sign in the inverted crystal.", "A powder's d is Kurtz and Perry's root mean square over orientations, which ignores phase matching. The largest d is a size, without its sign.", "A direction in square brackets is a lattice vector's.", "The tests that give the known error had no compound of Ho.", "The values leave out spin–orbit coupling.", "The remaining notes are on the crystal's structure and ground state.", "Ho is calculated as trivalent, with its 4f electrons held in the core, so their moment and levels are left out. Its PAW file is pslibrary's, regenerated with an added f projector that was set by agreement with VASP.", "The ground state's values with spin–orbit coupling are our DFT code's without it, plus the changes that VASP finds in r²SCAN, since our DFT code can't add it with our PAW files that hold 4f electrons in the core."], "caution": "The crystal's structure or ground state is in some doubt; see the notes after the results.", "structure": {"cell": {"a": 6.288}, "sites": [["Ho", "4a", 0, 0, 0], ["Ni", "4c", 0.25, 0.25, 0.25], ["Sb", "4b", 0.5, 0.5, 0.5]], "relaxed_in": "r²SCAN", "starting_structure": "a measured one from the Crystallography Open Database"}, "values": {"powder_d_pm_per_V": 171, "largest_d_with_pump_and_harmonic_polarised_alike_pm_per_V": 234, "light_polarised_for_that_d": "along [111]", "d_pm_per_V": {"d14": -203}, "refractive_index": 4.085, "miller_ratio_pm_per_V": 0.044}, "ground_state": {"method": "r²SCAN", "program": "our DFT code", "energy_above_hull_meV_per_atom": 0, "magnetic_order_without_4f_moments": "none"}, "notes_on_the_results": {"notes": ["Miller's ratio is the powder's d over the cube of the mean linear susceptibility. The run bounds its own numerical error at 0.53 pm/V in an entry of d.", "The remaining notes are on the crystal's structure and ground state.", "Without spin–orbit coupling, a narrow gap in r²SCAN of a compound of Sb, Te, Hg or Tl can be too wide as well as too narrow."]}, "run_times": {"this_property": ["Our DFT code, r²SCAN DFPT Raman tensors and χ⁽²⁾ with their ground state (3 atoms, 5×5×5 k-mesh, 8×8×8 non-uniform k-mesh for the field's response in a reduced basis): 2.2 min on 16 vCPUs (AMD EPYC)."]}}